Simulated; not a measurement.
{"formula": "Ni15O16", "space_group": "R-3m", "property": "plasma frequency and Fermi velocity", "method": {"name": "r²SCAN+U (U = 2.4 eV on Ni)", "program": "The DFT code and BoltzTraP2 26.3.1", "known_error": "In our tests on 28 metals, its plasma frequencies missed the measured ones by 13% in the median and were mostly too high, most of all in the magnets Fe and FeSn, at 1.7 and 2.6 times the measured."}, "notes": ["BoltzTraP2 interpolated the bands from 1513 irreducible k-points. The sums over the Fermi surface are at 300 K, without spin–orbit coupling. The plasma frequency is Drude's, unscreened. All electrons are taken to have one mean free path λ, which isn't calculated. Correlations that make electrons heavier are left out.", "These figures depend on the U, and this method can leave a real Mott insulator metallic.", "These are the figures of the magnetic order that is given, and can change much with that order.", "The remaining notes are on the crystal's structure and ground state.", "r²SCAN+U can choose the wrong magnetic order, or give one to a crystal that really has none."], "caution": "The crystal's structure or ground state is in some doubt; see the notes after the results.", "structure": {"cell": {"a": 5.898, "c": 28.748}, "sites": [["Ni", "3a", 0, 0, 0], ["Ni", "6c", 0, 0, 0.2509], ["Ni", "9d", 0.5, 0, 0.5], ["Ni", "9e", 0.5, 0, 0], ["Ni", "18h", 0.1637, 0.8363, 0.581], ["O", "6c", 0, 0, 0.1251], ["O", "6c", 0, 0, 0.3752], ["O", "18h", 0.1549, 0.8451, 0.2113], ["O", "18h", 0.1663, 0.8337, 0.9585]], "relaxed_in": "r²SCAN+U (U = 2.4 eV on Ni)", "starting_structure": "a calculated one from the Materials Project"}, "values": {"plasma_frequency_eV": 1.03, "rms_fermi_velocity_1e5_m_per_s": 1.46, "resistivity_times_mean_free_path_1e-16_ohm_m2": 73.8, "lowest_plasma_frequency_eV": 0.99, "highest_plasma_frequency_eV": 1.09, "resistivity_times_mean_free_path_along_best_axis_1e-16_ohm_m2": 64.4, "resistivity_times_mean_free_path_along_worst_axis_1e-16_ohm_m2": 79.6, "spin_polarisation_of_current_percent": 100}, "ground_state": {"method": "r²SCAN+U", "program": "dft", "energy_above_hull_meV_per_atom": 33, "magnetic_order": "ferrimagnetic"}, "notes_on_the_results": {"notes": ["The plasma frequency is 0.99 eV in the ab plane and 1.09 along c, with a root mean square of 1.03.", "The resistivity times λ is 79.6 × 10⁻¹⁶ Ω m² in the ab plane and 64.4 along c, with a harmonic mean of 73.8.", "The mean plasma frequency is 1.03 eV for the majority spin and 0.00 eV for the minority spin, which add in squares. In these sums the two spins have 0.18 and 0.00 states per eV and atom. With one relaxation time, the current's spin polarisation is 100%, in favour of the majority spin.", "The remaining notes are on the crystal's structure and ground state.", "The ground state's Fermi level lies about 0.6 eV below a gap of about 1.8 eV, with 2 holes between them for every 31 atoms.", "The crystal comes out as a metal with its U, which suits insulators: a U favours moments, and an order of charges or orbitals that would open a gap can be missed."]}, "run_times": {"this_property": ["r²SCAN+U single point with band energies, 19 runs (31 atoms, 864 k-points, spin-polarised): from 78 s (bands at 160 k-points) to 2.6 min (bands at 252 k-points) on 16 vCPUs (AMD EPYC), summing to 40 min.", "BoltzTraP2, band interpolation and Boltzmann transport, 5 runs (31 atoms, 4 bands): from 2 s (35 irreducible k-points) to 20 s (1,513 irreducible k-points) on 4 vCPUs (AMD EPYC), summing to 36 s.", "Together these used 11 vCPU-hours."]}}